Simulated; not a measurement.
{"formula": "Ba16Pt3Au5", "space_group": "Cm", "property": "relaxed structure and formation energy", "method": {"name": "r²SCAN", "program": "our DFT code", "known_error": "On alloys and other crystals with few anions or none in our tests, it missed measured formation enthalpies by 0.05 eV per atom and volumes by 1.5% on average. Its competing phases and elements may have used any of our builds. Put on one zero, their energies agreed within 0.13 meV per atom in nine of ten, but about one magnetic run in fifty ended in another state."}, "notes": ["A learned potential took the relaxation's first steps, and DFT finished it. No distortion of lower symmetry was looked for, except any that an order of spins or orbitals brings, so the crystal may be unstable against one.", "The values with spin–orbit coupling rest on a further run, with no atom moved. All the others leave it out. In our tests on six compounds, our DFT code and VASP differed by 0.01 eV per atom on average in the coupling's effect on the formation energy.", "The hull is built from a list of measured and predicted phases of these elements, in the same method. Most of those were relaxed by a learned potential and then loosely by DFT, which in a few left the potential's cell as it was.", "In our tests the cohesive energies of 22 transition metals missed by 0.4 eV per atom on average, and a compound carries its elements' errors in proportion.", "The states at the Fermi level are averaged over about 0.1 eV.", "A label such as Ba1 counts that element's sites, in the structure's order.", "The formation energy is relative to bcc Ba, fcc Pt and fcc Au.", "Our list of phases has no other structure of this formula, so none was compared."], "structure": {"cell": {"a": 16.223, "b": 9.315, "c": 15.229, "beta": 90.16}, "sites": [["Ba", "2a", 0, 0, 0], ["Ba", "2a", -0.0008, 0, 0.4974], ["Ba", "2a", 0.1567, 0, 0.2764], ["Ba", "2a", 0.3195, 0, 0.7724], ["Ba", "2a", 0.4818, 0, 0.0147], ["Ba", "2a", 0.5049, 0, 0.5071], ["Ba", "2a", 0.654, 0, 0.2761], ["Ba", "2a", 0.8311, 0, 0.7642], ["Ba", "4b", 0.0804, 0.242, 0.7723], ["Ba", "4b", 0.2326, 0.2628, 0.5094], ["Ba", "4b", 0.2449, 0.2301, 0.0115], ["Ba", "4b", 0.4175, 0.2522, 0.2715], ["Pt", "2a", 0.1614, 0, 0.8894], ["Pt", "4b", 0.077, 0.2512, 0.3884], ["Au", "2a", 0.3267, 0, 0.1516], ["Au", "2a", 0.6599, 0, 0.6495], ["Au", "2a", 0.8261, 0, 0.3875], ["Au", "4b", 0.4095, 0.249, 0.8871]], "relaxed_in": "r²SCAN", "before_relaxation": {"source": "a calculated one from the Alexandria database", "space_group": "Cm", "cell": {"a": 16.339, "b": 9.388, "c": 15.252, "beta": 90.11}, "sites": [["Ba", "2a", 0, 0, 0], ["Ba", "2a", 0.0004, 0, 0.4974], ["Ba", "2a", 0.1576, 0, 0.2737], ["Ba", "2a", 0.3197, 0, 0.7696], ["Ba", "2a", 0.4835, 0, 0.0129], ["Ba", "2a", 0.505, 0, 0.5049], ["Ba", "2a", 0.6554, 0, 0.2731], ["Ba", "2a", 0.8316, 0, 0.762], ["Ba", "4b", 0.0805, 0.2414, 0.7694], ["Ba", "4b", 0.2344, 0.2616, 0.5077], ["Ba", "4b", 0.2446, 0.231, 0.0096], ["Ba", "4b", 0.4191, 0.2522, 0.2687], ["Pt", "2a", 0.1612, 0, 0.8873], ["Pt", "4b", 0.0783, 0.251, 0.3865], ["Au", "2a", 0.3275, 0, 0.1493], ["Au", "2a", 0.6605, 0, 0.6473], ["Au", "2a", 0.8277, 0, 0.3854], ["Au", "4b", 0.4099, 0.249, 0.8853]]}}, "values": {"formation_energy_eV_per_atom": -0.63, "energy_above_hull_meV_per_atom": 0, "cohesive_energy_eV_per_atom": 3.41, "band_gap_eV": 0.0, "states_at_fermi_level_per_eV_per_atom": 0.54, "unenhanced_sommerfeld_coefficient_mJ_per_K2_per_mol_of_atoms": 1.27, "density_g_per_cm3": 5.44, "volume_Å3_per_atom": 47.94, "magnetic_order": "none", "formation_energy_with_spin_orbit_eV_per_atom": -0.611, "band_gap_with_spin_orbit_eV": 0.0, "states_at_fermi_level_with_spin_orbit_per_eV_per_atom": 0.54, "dimensions_of_bonding": 3, "is_polar": true, "nearest_neighbours_Å": {"Ba–Pt": 3.12, "Ba–Au": 3.24}, "neighbours": {"Ba1, Ba4, Ba9, Ba10, Ba11 and Ba12": "1 Pt at 3.12 to 3.16 Å and 2 Au at 3.25 to 3.32 Å", "Ba2, Ba3, Ba6 and Ba7": "2 Pt at 3.14 to 3.17 Å and 1 Au at 3.26 to 3.35 Å", "Ba5 and Ba8": "3 Au at 3.24 to 3.28 Å", "Pt1 and Pt2": "6 Ba at 3.12 to 3.17 Å [octahedron, angles 84 to 95°]", "Au1 and Au2": "6 Ba at 3.27 to 3.35 Å [octahedron, angles 81 to 94°]", "Au3 and Au4": "6 Ba at 3.24 to 3.28 Å [octahedron, angles 83 to 96°]"}, "lowest_mixture_of_other_formulas": [{"formula": "Ba3Pt", "space_group": "R-3", "share_of_atoms": 0.5, "formation_energy_eV_per_atom": -0.579, "structure_is_from": "our own calculations"}, {"formula": "Ba3Au2", "space_group": "R-3", "share_of_atoms": 0.417, "formation_energy_eV_per_atom": -0.657, "structure_is_from": "the Materials Project"}, {"formula": "BaAu", "space_group": "Pnma", "share_of_atoms": 0.083, "formation_energy_eV_per_atom": -0.789, "structure_is_from": "the Materials Project"}], "energy_above_that_mixture_meV_per_atom": -1}, "notes_on_the_results": {"notes": ["The relaxed crystal is itself among the listed phases, one from Alexandria.", "No lower state came from starting with parallel spins. The relaxation ended with a net 0.10 μB in its cell of 24 atoms, which counts as only a trace, so the final run had no spin."]}, "run_times": {"relaxation_and_ground_state": ["The learned potential PET-MAD, first guess at the structure, which DFT may not use (24 atoms): 11 s on 4 vCPUs (AMD EPYC).", "Our DFT code, r²SCAN single point, 4 runs (24 atoms): from 18 s (36 k-points, light settings) to 3.6 min (36 k-points, spin-polarised, light settings) on 16 vCPUs, summing to 6.0 min.", "Our DFT code, r²SCAN relaxation, 3 runs (24 atoms): from 1.9 min (96 k-points, 4 steps) to 11 min (48 k-points, spin-polarised, 5 steps) on 16 vCPUs (AMD EPYC), summing to 23 min.", "Our DFT code, r²SCAN single point with band energies (24 atoms, 50 k-points, bands at 73 k-points): 75 s on 16 vCPUs (AMD EPYC).", "Our DFT code, r²SCAN single point with density of states (24 atoms, 24 k-points, 192-point k-mesh for the density of states): 2.0 min on 16 vCPUs (Intel Xeon).", "Our DFT code, r²SCAN+SOC single point with density of states (24 atoms, 24 k-points, 192-point k-mesh for the density of states): 3.0 min on 16 vCPUs (AMD EPYC).", "Together these used 9.5 vCPU-hours."]}}